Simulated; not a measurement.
{"formula": "Nb2V3Fe", "space_group": "R-3m", "property": "relaxed structure and formation energy", "method": {"name": "r²SCAN", "program": "dft", "known_error": "On magnetic metals in our tests, it missed measured formation enthalpies by 0.08 eV per atom and volumes by 2% on average. Its competing phases and elements may have used any of our builds. Put on one zero, their energies agreed within 0.13 meV per atom in nine of ten, but about one magnetic run in fifty ended in another state."}, "notes": ["A learned potential took the relaxation's first steps, and DFT finished it. No distortion of lower symmetry was looked for, except any that an order of spins or orbitals brings, so the crystal may be unstable against one.", "The hull is built from a list of measured and predicted phases of these elements, in the same method. Most of those were relaxed by a learned potential and then loosely by DFT, which in a few left the potential's cell as it was.", "In our tests the cohesive energies of 22 transition metals missed by 0.4 eV per atom on average, and a compound carries its elements' errors in proportion.", "The states at the Fermi level are averaged over about 0.1 eV.", "The formation energy is relative to bcc Nb, bcc V and ferromagnetic bcc Fe.", "r²SCAN puts the magnetic metals Cr, Fe and Co too low in energy beside many of their compounds, so one that has been made can seem unstable, most of all where that element is among its competing phases. In our tests, the formation energies of CoSb, Co₂P, Zr₂Co, HfCo₂, FeGe, FeSi and Cr₃Si lay about 0.1 to 0.2 eV per atom above measured ones, but those of Pt's alloys with Cr or Fe (CrPt₃, FePt, FePt₃ and Fe₃Pt) lay about as far below.", "r²SCAN can give a metal moments that are too large, or that the real one lacks, and can choose the wrong order."], "values": {"formation_energy_eV_per_atom": -0.074, "energy_above_hull_meV_per_atom": 0, "cohesive_energy_eV_per_atom": 5.33, "band_gap_eV": 0.0, "states_at_fermi_level_per_eV_per_atom": 0.82, "unenhanced_sommerfeld_coefficient_mJ_per_K2_per_mol_of_atoms": 1.94, "density_g_per_cm3": 7.48, "volume_Å3_per_atom": 14.6, "magnetic_order": "antiferromagnetic", "kind_of_order_is_decided_in_this_method": true, "net_moment_μB_per_formula_unit": 0.0, "dimensions_of_bonding": 3, "is_polar": false, "nearest_neighbours_Å": {"V–Fe": 2.48, "Nb–V": 2.88}, "neighbours": {"Nb": "9 V (3 at 2.88 and 6 at 2.94 Å), 3 Fe at 2.93 Å and 4 Nb (3 at 3.05 and 1 at 3.06 Å)", "V": "2 Fe at 2.48 Å, 4 V at 2.51 Å and 6 Nb (2 at 2.88 and 4 at 2.94 Å) [icosahedron]", "Fe": "6 V at 2.48 Å and 6 Nb at 2.93 Å [icosahedron]"}, "lowest_mixture_of_other_formulas": [{"formula": "NbV2", "space_group": "P6_3/mmc", "share_of_atoms": 0.625, "formation_energy_eV_per_atom": -0.063, "structure_is_by_analogy": true}, {"formula": "VFe2", "space_group": "I4/mmm", "share_of_atoms": 0.25, "formation_energy_eV_per_atom": -0.127, "structure_is_by_analogy": true}, {"formula": "Nb", "share_of_atoms": 0.125}], "energy_above_that_mixture_meV_per_atom": -3}, "structure": {"cell": {"a": 5.012, "c": 12.08}, "sites": [["Nb", "6c", 0, 0, 0.3733], ["V", "9d", 0.5, 0, 0.5], ["Fe", "3a", 0, 0, 0]], "relaxed_in": "r²SCAN", "before_relaxation": {"source": "a calculated one from the Alexandria database", "space_group": "R-3m", "cell": {"a": 5.027, "c": 12.056}, "sites": [["Nb", "6c", 0, 0, 0.3735], ["V", "9d", 0.5, 0, 0.5], ["Fe", "3a", 0, 0, 0]]}}, "notes_on_the_results": {"notes": ["Another structure of this formula, one from OQMD in space group P6_3/mmc, lies 3 meV per atom above the crystal, which counts as a tie, and has nearly the same volume.", "The relaxed crystal is itself among the listed phases, one from Alexandria."]}, "run_times": {"relaxation_and_ground_state": ["The learned potential PET-OMat, first guess at the structure, which DFT may not use (6 atoms): 7 s on 4 vCPUs (AMD EPYC).", "r²SCAN single point, 14 runs: from 4 s (6 atoms, 7×7×7 k-mesh, light settings) to 46 s (12 atoms, 200 k-points, spin-polarised, light settings) on 4 vCPUs, summing to 5.2 min.", "r²SCAN single point, 7 runs (12 atoms, spin-polarised): from 21 s (242 k-points, light settings) to 44 s (200 k-points, light settings) on 16 vCPUs (Intel Xeon), summing to 3.8 min.", "r²SCAN relaxation, 3 runs (spin-polarised): from 13 s (6 atoms, 7×7×7 k-mesh, 7 steps) to 33 s (12 atoms, 512 k-points, 6 steps) on 16 vCPUs (Intel Xeon), summing to 61 s.", "r²SCAN single point, 2 runs (6 atoms, spin-polarised, light settings): 62 s (7×7×7 k-mesh) and 79 s (400 k-points) on 4 vCPUs (Intel Xeon).", "r²SCAN single point with band energies (12 atoms, 512 k-points, bands at 150 k-points, spin-polarised): 45 s on 16 vCPUs (Intel Xeon).", "Together these used 2.0 vCPU-hours."]}}